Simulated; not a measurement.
{"material": "OsB₂ on AlAs(001)", "family": "metallic compounds on III–V and II–VI semiconductors", "design": {"semiconductor": "AlAs", "face": "(001)", "contact": "OsB2"}, "name": "OsB₂ on AlAs(001)", "semiconductor": "AlAs", "semiconductor_face": "(001)", "contact": "OsB2", "contact_structure": "relaxed from COD 1510804", "contact_space_group": "Pmmn", "spin": "none, so any magnetic order is left out", "terminating_element": null, "segregated_element": null, "method": "Periodic cells of alternating semiconductor and contact, each with two interfaces and its own orientation of the contact, which takes the strain. The learned potential PET-MAD chose each cell's endings and arrangement. Our DFT code then relaxed all but the semiconductor's middle in r²SCAN (PAW, 480 eV). A barrier joins r²SCAN's Fermi level to the bulk's HSE06 band edges through the electrostatic potential in that middle, with spin–orbit coupling in the valence edge. It and the interface energy are means of the cell's two interfaces. The interface energy is against the bulk semiconductor and the strained contact, whose strain energy is the learned potential's, at the chemical potentials given, and against the pure element for any added atoms. A relaxation has settled once its forces are under 0.12 eV/Å and the next step promises under 0.03 eV, or once they are under 0.35 eV/Å and two steps have gained under 0.03 eV.", "check_against_measurements": {"summary": "This method failed its comparison with measurements on such contacts. Against 47 published barriers of cleanly laid contacts on III–V crystals, nearly all pure metals and two on an antimony-covered face, it was 0.30 eV off (root mean square), and 0.19 eV too low on average. The difference between two contacts on one crystal was 0.22 eV off, which is worse than the 0.17 eV of predicting none, though the difference between two semiconductors under one metal did beat that. These compounds, the ordered alloys and interface energies are unchecked. So these values are this method's, and aren't known to be a real contact's.", "properties": {}}, "notes": ["arsenic's chemical potential is against its layers as r²SCAN relaxed them, which lie much further apart than in grey arsenic", "every interface is clean and at 0 K; the search lets the outer 3 to 4 Å of each crystal mix, which for a reactive metal can take up most or all of the contact, as that may be only 11 Å thick", "the search is short and can miss the lowest arrangement, and the barriers have no image lowering or band bending", "the k-mesh is shifted to leave out the zone's centre, so states at a band's very edge aren't sampled; a negative barrier means that the Fermi level lies in the band, and its size is rough", "VASP supplied the band edges' small steps from the k-mesh to the true extrema, and the spin–orbit shift"], "electron_barrier_eV": 0.69, "hole_barrier_eV": 1.3, "hse06_band_gap_eV": 1.99, "interface_energy_J_per_m2": 1.92, "values_are": "means over the cells", "cells_without_a_result": 0, "barrier_standard_error_eV": 0.1, "barrier_standard_error_is": "from the difference between a cell's two interfaces", "chemical_potentials_against_the_elements_eV": {"Al": -0.63, "As": -0.63, "Os": -0.35, "B": -0.17}, "cells": [{"contact_face": "(001)", "contact_strains_percent": [3.7, -1.1], "area_angstrom2": 96.7, "formula": "Al47As42B112Os57", "electron_barrier_eV": 0.81, "hole_barrier_eV": 1.19, "interface_energy_J_per_m2": 1.88, "rough_electron_barriers_at_the_semiconductors_upper_and_lower_faces_from_the_field_in_its_middle_eV": [0.54, 1.07], "k_mesh": [6, 2, 1], "largest_force_eV_per_angstrom": 0.053, "relaxation_settled": true, "thickest_mixed_layer_angstrom": 0.3, "contact_atoms": 169, "contact_atoms_over_3.6_angstrom_from_the_semiconductors": 111, "structure_from_the_learned_potential": {"lattice_angstrom": [[4.014, 4.014, 0.0], [-12.041, 12.041, 0.0], [4.406, -5.198, 37.058]], "species": ["Os", "Os", "Os", "Os", "Os", "Os", "Os", "B", "B", "B", "B", "B", "B", "B", "B", "B", "B", "B", "B", "B", "B", "B", "B", "B", "B", "B", "B", "B", "B", "B", "B", "B", "B", "B", "B", "Os", "Os", "Os", "Os", "Os", "Os", "Os", "Al", "Al", "Os", "Al", "Al", "Al", "Al", "As", "As", "As", "As", "As", "As", "Al", "Al", "Al", "Al", "Al", "Al", "As", "As", "As", "As", "As", "As", "Al", "Al", "Al", "Al", "Al", "Al", "As", "As", "As", "As", "As", "As", "Al", "Al", "Al", "Al", "Al", "Al", "As", "As", "As", "As", "As", "As", "Al", "Al", "Al", "Al", "Al", "Al", "As", "As", "As", "As", "As", "As", "Al", "Al", "Al", "Al", "Al", "Al", "As", "As", "As", "As", "As", "As", "Al", "Al", "Al", "Al", "Al", "Al", "As", "As", "As", "As", "As", "As", "Al", "Al", "Al", "Al", "Al", "Os", "Os", "Os", "Os", "Os", "Os", "Os", "B", "B", "B", "B", "B", "B", "B", "B", "B", "B", "B", "B", "B", "B", "B", "B", "B", "B", "B", "B", "B", "B", "B", "B", "B", "B", "B", "B", "Os", "Os", "Os", "Os", "Os", "Os", "Os", "Os", "Os", "Os", "Os", "Os", "Os", "Os", "B", "B", "B", "B", "B", "B", "B", "B", "B", "B", "B", "B", "B", "B", "B", "B", "B", "B", "B", "B", "B", "B", "B", "B", "B", "B", "B", "B", "Os", "Os", "Os", "Os", "Os", "Os", "Os", "Os", "Os", "Os", "Os", "Os", "Os", "Os", "B", "B", "B", "B", "B", "B", "B", "B", "B", "B", "B", "B", "B", "B", "B", "B", "B", "B", "B", "B", "B", "B", "B", "B", "B", "B", "B", "B", "Os", "Os", "Os", "Os", "Os", "Os", "Os"], "cartesian_positions_angstrom": [[2.423, 4.271, -14.141], [-3.294, 5.418, -14.12], [-10.764, 11.678, -14.111], [-0.428, 4.865, -14.127], [-5.048, 10.55, -14.083], [-2.164, 9.987, -14.091], [-7.917, 11.089, -14.068], [0.67, 3.162, -13.307], [-9.028, 12.774, -13.275], [-8.504, 14.634, -13.268], [0.152, 1.316, -13.272], [-1.023, 8.32, -13.25], [1.32, 5.955, -13.254], [-4.409, 7.066, -13.243], [-3.92, 8.888, -13.238], [-7.311, 7.633, -13.219], [-2.174, 3.76, -13.253], [-9.677, 9.988, -13.21], [-6.175, 12.198, -13.2], [-1.526, 6.517, -13.23], [-6.807, 9.44, -13.188], [2.201, 3.396, -12.128], [-5.891, 6.85, -12.108], [-3.517, 4.544, -12.122], [-2.431, 9.1, -12.11], [-3.032, 6.268, -12.11], [-5.284, 9.687, -12.075], [-4.803, 11.41, -12.071], [-0.659, 4.009, -12.112], [-10.585, 12.529, -12.076], [2.646, 5.092, -12.076], [-7.002, 14.814, -12.047], [-0.228, 5.729, -12.064], [-8.134, 10.203, -12.002], [-7.701, 11.934, -12.002], [-8.812, 13.676, -11.392], [0.391, 2.271, -11.363], [-4.155, 7.972, -11.337], [-1.335, 7.472, -11.307], [-6.964, 8.473, -11.276], [-2.453, 2.833, -11.31], [-5.908, 13.067, -11.264], [0.989, 4.529, -10.525], [-9.436, 11.37, -10.456], [-2.133, 9.979, -10.144], [-3.634, 5.532, -10.123], [-4.675, 10.39, -10.038], [-1.033, 1.978, -9.34], [1.848, 1.947, -9.3], [-5.99, 12.106, -8.815], [-6.12, 8.026, -8.763], [-1.952, 7.944, -8.723], [-2.134, 4.087, -8.637], [-10.022, 11.906, -8.169], [2.062, 4.069, -8.142], [-4.036, 8.049, -7.303], [-8.084, 8.084, -7.232], [-0.076, 8.012, -7.117], [-7.847, 11.956, -7.142], [-0.132, 4.117, -7.073], [-11.978, 11.963, -6.799], [-7.998, 10.0, -5.683], [-8.013, 13.909, -5.605], [-4.026, 6.059, -5.756], [-4.017, 10.046, -5.786], [-0.009, 2.075, -5.655], [-0.025, 6.064, -5.642], [-6.021, 6.021, -4.257], [-6.021, 10.034, -4.257], [-2.007, 2.007, -4.257], [-2.007, 6.021, -4.257], [-10.034, 10.034, -4.257], [2.007, 2.007, -4.257], [-6.021, 8.028, -2.838], [-6.021, 12.041, -2.838], [-2.007, 4.014, -2.838], [-2.007, 8.028, -2.838], [-10.034, 12.041, -2.838], [2.007, 4.014, -2.838], [-4.014, 4.014, -1.419], [-4.014, 8.028, -1.419], [0.0, 0.0, -1.419], [0.0, 4.014, -1.419], [-8.028, 8.028, -1.419], [-8.028, 12.041, -1.419], [-4.014, 6.021, 0.0], [-4.014, 10.034, 0.0], [0.0, 2.007, 0.0], [0.0, 6.021, 0.0], [-8.028, 10.034, 0.0], [-8.028, 14.048, 0.0], [-2.007, 2.007, 1.419], [-2.007, 6.021, 1.419], [-10.034, 10.034, 1.419], [2.007, 2.007, 1.419], [-6.021, 6.021, 1.419], [-6.021, 10.034, 1.419], [-2.007, 4.014, 2.838], [-2.007, 8.028, 2.838], [-10.034, 12.041, 2.838], [2.007, 4.014, 2.838], [-6.021, 8.028, 2.838], [-6.021, 12.041, 2.838], [0.0, 0.0, 4.257], [0.0, 4.014, 4.257], [-8.028, 8.028, 4.257], [-8.028, 12.041, 4.257], [-4.014, 4.014, 4.257], [-4.014, 8.028, 4.257], [-0.034, 1.954, 5.79], [0.11, 6.037, 5.777], [-8.064, 10.023, 5.691], [-7.957, 14.023, 5.682], [-4.027, 6.046, 5.612], [-4.063, 10.061, 5.644], [-2.017, 6.247, 6.957], [-6.048, 6.225, 6.959], [-9.948, 13.834, 7.047], [-6.05, 10.076, 7.059], [-6.012, 13.938, 7.183], [2.05, 5.879, 7.449], [-2.03, 8.278, 8.286], [-6.129, 8.099, 8.506], [1.71, 3.625, 8.581], [-9.89, 11.905, 8.628], [-6.213, 11.927, 8.673], [-2.189, 4.757, 8.867], [-0.471, 2.931, 9.712], [-8.35, 14.31, 9.712], [-3.983, 8.253, 9.707], [-8.04, 9.166, 9.784], [-0.304, 7.686, 9.92], [-8.08, 11.696, 10.64], [2.249, 4.815, 10.819], [-10.937, 12.211, 10.838], [-6.362, 6.513, 10.85], [-0.683, 5.339, 10.878], [-5.23, 11.136, 10.861], [-3.469, 5.897, 10.924], [-9.867, 10.5, 11.557], [-6.3, 12.854, 11.579], [-9.182, 13.427, 11.593], [1.133, 6.495, 11.616], [-6.987, 9.94, 11.601], [0.452, 3.642, 11.634], [-4.118, 9.404, 11.618], [-1.722, 7.106, 11.645], [-0.0, 1.897, 11.636], [-1.256, 8.822, 11.658], [-7.446, 8.205, 11.643], [-8.721, 15.159, 11.651], [-2.419, 4.161, 11.682], [-4.573, 7.611, 11.683], [-7.828, 12.588, 12.698], [-8.335, 10.777, 12.702], [1.979, 3.893, 12.751], [-2.6, 9.608, 12.76], [-6.114, 7.414, 12.756], [-10.69, 13.159, 12.761], [-5.47, 10.176, 12.765], [-1.522, 1.688, 12.778], [-11.203, 11.35, 12.78], [-0.887, 4.439, 12.811], [-0.372, 6.262, 12.811], [-4.97, 11.999, 12.782], [-3.233, 6.848, 12.817], [-3.744, 5.014, 12.836], [-6.075, 13.687, 13.608], [-8.936, 14.246, 13.623], [-7.233, 9.104, 13.622], [0.24, 2.775, 13.65], [-4.358, 8.526, 13.646], [-1.49, 7.945, 13.676], [-2.638, 3.323, 13.688], [-6.359, 6.508, 14.868], [-3.491, 5.931, 14.899], [-5.214, 11.092, 14.858], [-10.951, 12.25, 14.86], [-8.082, 11.675, 14.826], [2.233, 4.784, 14.871], [-0.631, 5.36, 14.894], [-4.105, 9.421, 15.711], [-1.239, 8.848, 15.733], [-6.973, 9.998, 15.688], [-8.689, 15.152, 15.696], [-9.834, 10.57, 15.679], [0.482, 3.683, 15.717], [-2.386, 4.252, 15.737], [-4.605, 7.609, 15.715], [-1.741, 7.031, 15.737], [-7.473, 8.185, 15.692], [-9.191, 13.345, 15.69], [-6.327, 12.776, 15.678], [-0.022, 1.874, 15.712], [1.124, 6.45, 15.739], [-5.466, 10.193, 16.823], [-2.599, 9.618, 16.837], [-8.327, 10.773, 16.803], [1.994, 3.879, 16.834], [-11.194, 11.341, 16.82], [-0.878, 4.451, 16.854], [-3.745, 5.026, 16.86], [-6.115, 7.414, 16.83], [-3.249, 6.837, 16.859], [-4.966, 12.003, 16.814], [-10.694, 13.148, 16.825], [-7.829, 12.574, 16.802], [-1.522, 1.673, 16.839], [-0.382, 6.261, 16.859], [-4.364, 8.517, 17.669], [-1.494, 7.94, 17.689], [-7.228, 9.093, 17.648], [-8.933, 14.244, 17.653], [-6.072, 13.679, 17.641], [0.24, 2.774, 17.672], [-2.633, 3.345, 17.69], [-6.356, 6.5, 18.927], [-3.497, 5.923, 18.952], [-5.21, 11.098, 18.91], [-10.95, 12.251, 18.917], [-8.077, 11.678, 18.907], [2.233, 4.791, 18.929], [-0.636, 5.358, 18.948], [-4.107, 9.416, 19.756], [-1.245, 8.834, 19.783], [-6.971, 9.995, 19.742], [-8.69, 15.157, 19.751], [-9.833, 10.573, 19.742], [0.48, 3.684, 19.768], [-2.391, 4.25, 19.786], [-4.606, 7.602, 19.765], [-1.747, 7.026, 19.785], [-7.468, 8.182, 19.741], [-9.187, 13.351, 19.749], [-6.317, 12.781, 19.74], [-0.019, 1.878, 19.764], [1.124, 6.457, 19.783], [-5.464, 10.192, 20.866], [-2.598, 9.606, 20.885], [-8.323, 10.775, 20.869], [1.991, 3.883, 20.884], [-11.192, 11.345, 20.873], [-0.885, 4.448, 20.906], [-3.753, 5.016, 20.915], [-6.115, 7.408, 20.884], [-3.254, 6.825, 20.916], [-4.962, 12.01, 20.86], [-10.688, 13.157, 20.875], [-7.82, 12.587, 20.866], [-1.521, 1.679, 20.889], [-0.382, 6.259, 20.908], [-4.363, 8.514, 21.716], [-1.5, 7.926, 21.748], [-7.225, 9.088, 21.699], [-8.931, 14.256, 21.714], [-6.066, 13.687, 21.708], [0.239, 2.778, 21.727], [-2.638, 3.34, 21.748]]}, "structure_relaxed_in_r2scan": {"lattice_angstrom": [[4.014, 4.014, 0.0], [-12.041, 12.041, 0.0], [4.412, -5.211, 37.028]], "species": ["Os", "Os", "Os", "Os", "Os", "Os", "Os", "B", "B", "B", "B", "B", "B", "B", "B", "B", "B", "B", "B", "B", "B", "B", "B", "B", "B", "B", "B", "B", "B", "B", "B", "B", "B", "B", "B", "Os", "Os", "Os", "Os", "Os", "Os", "Os", "Al", "Al", "Os", "Al", "Al", "Al", "Al", "As", "As", "As", "As", "As", "As", "Al", "Al", "Al", "Al", "Al", "Al", "As", "As", "As", "As", "As", "As", "Al", "Al", "Al", "Al", "Al", "Al", "As", "As", "As", "As", "As", "As", "Al", "Al", "Al", "Al", "Al", "Al", "As", "As", "As", "As", "As", "As", "Al", "Al", "Al", "Al", "Al", "Al", "As", "As", "As", "As", "As", "As", "Al", "Al", "Al", "Al", "Al", "Al", "As", "As", "As", "As", "As", "As", "Al", "Al", "Al", "Al", "Al", "Al", "As", "As", "As", "As", "As", "As", "Al", "Al", "Al", "Al", "Al", "Os", "Os", "Os", "Os", "Os", "Os", "Os", "B", "B", "B", "B", "B", "B", "B", "B", "B", "B", "B", "B", "B", "B", "B", "B", "B", "B", "B", "B", "B", "B", "B", "B", "B", "B", "B", "B", "Os", "Os", "Os", "Os", "Os", "Os", "Os", "Os", "Os", "Os", "Os", "Os", "Os", "Os", "B", "B", "B", "B", "B", "B", "B", "B", "B", "B", "B", "B", "B", "B", "B", "B", "B", "B", "B", "B", "B", "B", "B", "B", "B", "B", "B", "B", "Os", "Os", "Os", "Os", "Os", "Os", "Os", "Os", "Os", "Os", "Os", "Os", "Os", "Os", "B", "B", "B", "B", "B", "B", "B", "B", "B", "B", "B", "B", "B", "B", "B", "B", "B", "B", "B", "B", "B", "B", "B", "B", "B", "B", "B", "B", "Os", "Os", "Os", "Os", "Os", "Os", "Os"], "cartesian_positions_angstrom": [[2.433, 4.292, -14.122], [-3.302, 5.431, -14.119], [-10.757, 11.692, -14.083], [-0.436, 4.877, -14.114], [-5.06, 10.558, -14.078], [-2.171, 9.998, -14.104], [-7.943, 11.084, -14.042], [0.647, 3.172, -13.298], [-9.021, 12.808, -13.256], [-8.534, 14.654, -13.254], [0.153, 1.336, -13.248], [-1.04, 8.339, -13.238], [1.339, 5.974, -13.245], [-4.406, 7.076, -13.245], [-3.933, 8.904, -13.241], [-7.298, 7.637, -13.207], [-2.194, 3.77, -13.235], [-9.697, 9.987, -13.19], [-6.167, 12.198, -13.168], [-1.506, 6.54, -13.205], [-6.836, 9.447, -13.16], [2.195, 3.431, -12.103], [-5.885, 6.858, -12.116], [-3.502, 4.57, -12.112], [-2.435, 9.122, -12.118], [-3.031, 6.273, -12.126], [-5.298, 9.703, -12.082], [-4.816, 11.395, -12.065], [-0.675, 4.027, -12.108], [-10.588, 12.565, -12.082], [2.649, 5.088, -12.041], [-7.014, 14.81, -12.062], [-0.268, 5.73, -12.052], [-8.141, 10.207, -11.967], [-7.709, 11.962, -12.022], [-8.807, 13.718, -11.379], [0.394, 2.287, -11.358], [-4.151, 7.989, -11.356], [-1.345, 7.504, -11.298], [-6.97, 8.472, -11.272], [-2.466, 2.841, -11.298], [-5.908, 13.063, -11.25], [0.841, 4.567, -10.481], [-9.45, 11.409, -10.452], [-2.131, 9.99, -10.159], [-3.596, 5.6, -10.133], [-4.714, 10.342, -10.039], [-1.073, 1.892, -9.39], [1.792, 1.91, -9.289], [-5.954, 12.12, -8.796], [-6.14, 8.066, -8.75], [-1.966, 7.914, -8.733], [-2.098, 4.073, -8.677], [-10.03, 11.858, -8.143], [2.093, 4.01, -8.114], [-4.043, 8.038, -7.327], [-8.06, 8.067, -7.201], [-0.069, 8.024, -7.153], [-7.839, 11.957, -7.157], [-0.114, 4.132, -7.083], [-11.974, 11.961, -6.752], [-7.997, 10.005, -5.67], [-8.012, 13.886, -5.589], [-4.026, 6.056, -5.748], [-4.019, 10.025, -5.766], [-0.008, 2.092, -5.646], [-0.022, 6.082, -5.648], [-6.021, 6.021, -4.257], [-6.021, 10.034, -4.257], [-2.007, 2.007, -4.257], [-2.007, 6.021, -4.257], [-10.034, 10.034, -4.257], [2.007, 2.007, -4.257], [-6.021, 8.028, -2.838], [-6.021, 12.041, -2.838], [-2.007, 4.014, -2.838], [-2.007, 8.028, -2.838], [-10.034, 12.041, -2.838], [2.007, 4.014, -2.838], [-4.014, 4.014, -1.419], [-4.014, 8.028, -1.419], [0.0, 0.0, -1.419], [0.0, 4.014, -1.419], [-8.028, 8.028, -1.419], [-8.028, 12.041, -1.419], [-4.014, 6.021, 0.0], [-4.014, 10.034, 0.0], [0.0, 2.007, 0.0], [0.0, 6.021, 0.0], [-8.028, 10.034, 0.0], [-8.028, 14.048, 0.0], [-2.007, 2.007, 1.419], [-2.007, 6.021, 1.419], [-10.034, 10.034, 1.419], [2.007, 2.007, 1.419], [-6.021, 6.021, 1.419], [-6.021, 10.034, 1.419], [-2.007, 4.014, 2.838], [-2.007, 8.028, 2.838], [-10.034, 12.041, 2.838], [2.007, 4.014, 2.838], [-6.021, 8.028, 2.838], [-6.021, 12.041, 2.838], [0.0, 0.0, 4.257], [0.0, 4.014, 4.257], [-8.028, 8.028, 4.257], [-8.028, 12.041, 4.257], [-4.014, 4.014, 4.257], [-4.014, 8.028, 4.257], [-0.062, 1.948, 5.8], [0.116, 6.034, 5.78], [-8.048, 10.016, 5.685], [-7.966, 14.028, 5.672], [-4.03, 6.052, 5.6], [-4.066, 10.063, 5.641], [-2.025, 6.262, 6.946], [-6.047, 6.25, 6.955], [-9.966, 13.814, 7.031], [-6.041, 10.067, 7.082], [-6.0, 13.948, 7.166], [2.031, 5.8, 7.53], [-2.028, 8.307, 8.262], [-6.157, 8.105, 8.54], [1.7, 3.568, 8.597], [-9.897, 11.898, 8.595], [-6.209, 11.944, 8.663], [-2.195, 4.802, 8.86], [-0.474, 2.918, 9.722], [-8.344, 14.293, 9.747], [-3.979, 8.241, 9.684], [-8.109, 9.209, 9.796], [-0.288, 7.669, 9.879], [-8.084, 11.69, 10.655], [2.261, 4.839, 10.796], [-10.966, 12.19, 10.826], [-6.354, 6.515, 10.832], [-0.672, 5.35, 10.867], [-5.199, 11.108, 10.844], [-3.47, 5.913, 10.897], [-9.863, 10.481, 11.525], [-6.294, 12.84, 11.571], [-9.197, 13.438, 11.581], [1.148, 6.508, 11.58], [-6.993, 9.932, 11.588], [0.461, 3.65, 11.634], [-4.121, 9.392, 11.614], [-1.706, 7.106, 11.622], [0.038, 1.921, 11.616], [-1.248, 8.823, 11.641], [-7.437, 8.208, 11.633], [-8.732, 15.148, 11.654], [-2.422, 4.158, 11.661], [-4.548, 7.6, 11.681], [-7.843, 12.581, 12.687], [-8.322, 10.788, 12.684], [1.996, 3.893, 12.727], [-2.58, 9.608, 12.758], [-6.125, 7.408, 12.746], [-10.708, 13.147, 12.722], [-5.454, 10.178, 12.745], [-1.536, 1.686, 12.762], [-11.183, 11.343, 12.76], [-0.872, 4.438, 12.79], [-0.381, 6.243, 12.8], [-4.991, 11.985, 12.762], [-3.241, 6.825, 12.802], [-3.715, 5.02, 12.815], [-6.063, 13.685, 13.583], [-8.938, 14.243, 13.608], [-7.226, 9.093, 13.591], [0.244, 2.776, 13.631], [-4.351, 8.518, 13.614], [-1.497, 7.936, 13.635], [-2.648, 3.316, 13.657], [-6.363, 6.502, 14.851], [-3.484, 5.93, 14.886], [-5.219, 11.096, 14.839], [-10.95, 12.239, 14.842], [-8.088, 11.671, 14.815], [2.244, 4.781, 14.853], [-0.618, 5.35, 14.879], [-4.121, 9.413, 15.694], [-1.246, 8.84, 15.714], [-6.987, 9.99, 15.673], [-8.698, 15.144, 15.686], [-9.849, 10.56, 15.666], [0.473, 3.674, 15.702], [-2.398, 4.245, 15.718], [-4.589, 7.612, 15.699], [-1.721, 7.038, 15.718], [-7.46, 8.188, 15.679], [-9.18, 13.344, 15.679], [-6.31, 12.779, 15.663], [-0.001, 1.875, 15.696], [1.14, 6.456, 15.718], [-5.455, 10.193, 16.798], [-2.586, 9.619, 16.813], [-8.313, 10.769, 16.779], [2.008, 3.877, 16.808], [-11.179, 11.336, 16.792], [-0.867, 4.448, 16.828], [-3.733, 5.028, 16.832], [-6.128, 7.406, 16.808], [-3.256, 6.837, 16.834], [-4.978, 11.998, 16.792], [-10.704, 13.144, 16.798], [-7.84, 12.57, 16.778], [-1.534, 1.669, 16.81], [-0.397, 6.258, 16.83], [-4.369, 8.519, 17.653], [-1.494, 7.943, 17.677], [-7.227, 9.09, 17.632], [-8.932, 14.242, 17.641], [-6.069, 13.675, 17.628], [0.244, 2.771, 17.658], [-2.637, 3.341, 17.674], [-6.347, 6.494, 18.906], [-3.491, 5.921, 18.932], [-5.208, 11.093, 18.891], [-10.946, 12.246, 18.891], [-8.077, 11.669, 18.885], [2.236, 4.79, 18.901], [-0.633, 5.362, 18.924], [-4.119, 9.409, 19.751], [-1.251, 8.837, 19.77], [-6.981, 9.986, 19.731], [-8.698, 15.154, 19.735], [-9.843, 10.566, 19.729], [0.469, 3.686, 19.754], [-2.401, 4.25, 19.776], [-4.595, 7.599, 19.753], [-1.73, 7.031, 19.781], [-7.454, 8.178, 19.729], [-9.167, 13.347, 19.738], [-6.304, 12.776, 19.73], [-0.0, 1.875, 19.746], [1.141, 6.458, 19.766], [-5.454, 10.191, 20.846], [-2.591, 9.613, 20.867], [-8.311, 10.773, 20.846], [2.004, 3.886, 20.854], [-11.175, 11.345, 20.841], [-0.871, 4.452, 20.876], [-3.73, 5.027, 20.898], [-6.132, 7.395, 20.865], [-3.264, 6.82, 20.902], [-4.976, 11.998, 20.84], [-10.694, 13.147, 20.844], [-7.831, 12.572, 20.843], [-1.528, 1.668, 20.861], [-0.396, 6.256, 20.884], [-4.375, 8.506, 21.695], [-1.477, 7.945, 21.732], [-7.245, 9.088, 21.68], [-8.919, 14.259, 21.69], [-6.074, 13.685, 21.687], [0.245, 2.773, 21.703], [-2.627, 3.329, 21.722]]}}, {"contact_face": "(001)", "contact_strains_percent": [1.0, -1.3], "area_angstrom2": 80.6, "formula": "Al39As36B96Os48", "electron_barrier_eV": 0.73, "hole_barrier_eV": 1.26, "interface_energy_J_per_m2": 1.98, "rough_electron_barriers_at_the_semiconductors_upper_and_lower_faces_from_the_field_in_its_middle_eV": [1.01, 0.46], "depth_of_the_deepest_atom_whose_bonding_differs_from_the_bulks_angstrom": 4.2, "k_mesh": [6, 2, 1], "largest_force_eV_per_angstrom": 0.064, "relaxation_settled": true, "thickest_mixed_layer_angstrom": 0.0, "contact_atoms": 144, "contact_atoms_over_3.6_angstrom_from_the_semiconductors": 97, "structure_from_the_learned_potential": {"lattice_angstrom": [[4.014, 4.014, 0.0], [-12.041, 8.028, 0.0], [4.32, -2.725, 37.233]], "species": ["Os", "Os", "Os", "Os", "Os", "Os", "B", "B", "B", "B", "B", "B", "B", "B", "B", "B", "B", "B", "B", "B", "B", "B", "B", "B", "B", "B", "B", "B", "B", "B", "Os", "Os", "Os", "Os", "Os", "Os", "Al", "Al", "Al", "Al", "Al", "As", "As", "As", "As", "As", "As", "Al", "Al", "Al", "Al", "Al", "As", "As", "As", "As", "As", "Al", "Al", "Al", "Al", "Al", "As", "As", "As", "As", "As", "Al", "Al", "Al", "Al", "Al", "As", "As", "As", "As", "As", "Al", "Al", "Al", "Al", "Al", "As", "As", "As", "As", "As", "Al", "Al", "Al", "Al", "Al", "As", "As", "As", "As", "As", "Al", "Al", "Al", "Al", "Al", "As", "As", "As", "As", "As", "Al", "Al", "Al", "Al", "Os", "Os", "Os", "Os", "Os", "Os", "B", "B", "B", "B", "B", "B", "B", "B", "B", "B", "B", "B", "B", "B", "B", "B", "B", "B", "B", "B", "B", "B", "B", "B", "Os", "Os", "Os", "Os", "Os", "Os", "Os", "Os", "Os", "Os", "Os", "Os", "B", "B", "B", "B", "B", "B", "B", "B", "B", "B", "B", "B", "B", "B", "B", "B", "B", "B", "B", "B", "B", "B", "B", "B", "Os", "Os", "Os", "Os", "Os", "Os", "Os", "Os", "Os", "Os", "Os", "Os", "B", "B", "B", "B", "B", "B", "B", "B", "B", "B", "B", "B", "B", "B", "B", "B", "B", "B", "B", "B", "B", "B", "B", "B", "Os", "Os", "Os", "Os", "Os", "Os"], "cartesian_positions_angstrom": [[-8.326, 8.357, -14.008], [-2.941, 7.006, -14.011], [0.449, 3.7, -14.002], [-4.954, 5.009, -14.004], [-6.311, 10.357, -13.995], [-1.554, 1.684, -13.985], [-8.299, 6.317, -13.172], [-6.282, 8.328, -13.15], [0.425, 5.715, -13.15], [-1.566, 3.724, -13.144], [-2.896, 5.009, -13.142], [-4.976, 7.02, -13.141], [0.44, 1.674, -13.115], [-6.97, 5.004, -13.127], [2.471, 3.678, -13.109], [-0.917, 7.016, -13.122], [-10.319, 8.376, -13.117], [-8.306, 10.363, -13.111], [-7.676, 7.671, -12.065], [1.096, 3.062, -12.016], [-2.203, 2.335, -12.014], [-6.926, 11.006, -11.989], [-4.293, 4.414, -11.994], [-5.679, 9.722, -11.996], [-3.582, 7.609, -11.989], [-0.148, 4.362, -11.968], [-8.914, 8.971, -11.948], [-0.951, 1.056, -11.934], [-5.575, 5.616, -11.939], [-2.313, 6.421, -11.929], [-7.697, 5.634, -11.215], [-2.182, 4.379, -11.199], [-0.194, 6.42, -11.202], [-5.687, 7.662, -11.196], [-10.958, 9.063, -11.161], [-8.921, 11.013, -11.16], [-3.972, 5.963, -10.222], [0.232, 3.277, -10.08], [-8.276, 7.888, -10.06], [-6.53, 10.194, -9.976], [-2.023, 1.726, -9.942], [-3.159, 8.155, -9.197], [-4.856, 3.824, -9.178], [-10.292, 8.28, -8.671], [2.23, 3.712, -8.642], [-1.75, 3.874, -8.637], [-6.262, 8.176, -8.585], [0.201, 3.977, -7.174], [-8.253, 8.087, -7.172], [-3.745, 3.91, -7.081], [-4.254, 8.111, -7.078], [4.0, 4.018, -7.017], [0.002, 2.03, -5.685], [-8.075, 6.093, -5.705], [-8.032, 10.021, -5.68], [0.047, 5.95, -5.693], [-4.008, 6.014, -5.77], [-6.021, 10.034, -4.257], [-2.007, 6.021, -4.257], [-6.021, 6.021, -4.257], [-10.034, 10.034, -4.257], [-2.007, 2.007, -4.257], [-10.034, 8.028, -2.838], [-2.007, 8.028, -2.838], [-6.021, 8.028, -2.838], [2.007, 4.014, -2.838], [-2.007, 4.014, -2.838], [-4.014, 8.028, -1.419], [0.0, 4.014, -1.419], [-4.014, 4.014, -1.419], [-8.028, 8.028, -1.419], [4.014, 4.014, -1.419], [-8.028, 6.021, 0.0], [0.0, 6.021, 0.0], [-4.014, 6.021, 0.0], [-8.028, 10.034, 0.0], [0.0, 2.007, 0.0], [-2.007, 6.021, 1.419], [2.007, 2.007, 1.419], [-2.007, 2.007, 1.419], [-6.021, 6.021, 1.419], [-6.021, 10.034, 1.419], [-2.007, 8.028, 2.838], [2.007, 4.014, 2.838], [-2.007, 4.014, 2.838], [-6.021, 8.028, 2.838], [-10.034, 8.028, 2.838], [0.0, 4.014, 4.257], [-8.028, 8.028, 4.257], [4.014, 4.014, 4.257], [-4.014, 4.014, 4.257], [-4.014, 8.028, 4.257], [-0.057, 6.026, 5.633], [-7.996, 10.029, 5.67], [0.088, 1.968, 5.716], [-4.14, 6.065, 5.697], [-8.013, 6.01, 5.73], [-2.105, 6.237, 6.999], [-2.032, 1.91, 6.955], [-6.03, 9.937, 7.133], [-9.895, 9.876, 7.197], [-6.08, 6.117, 7.304], [-2.001, 4.082, 8.027], [2.258, 3.98, 8.497], [-9.729, 7.839, 8.618], [-5.996, 4.06, 8.664], [-6.152, 8.127, 8.792], [0.047, 3.243, 9.008], [-11.688, 8.329, 9.913], [-4.134, 8.901, 9.928], [-2.277, 3.948, 10.36], [-9.231, 7.054, 11.038], [-7.202, 8.999, 11.042], [1.469, 4.345, 11.086], [-1.91, 7.73, 11.105], [-3.915, 5.704, 11.166], [-0.519, 2.319, 11.19], [-7.194, 6.964, 11.768], [-9.259, 9.1, 11.811], [-7.283, 11.05, 11.813], [1.554, 2.28, 11.823], [-1.836, 5.669, 11.826], [-3.889, 3.626, 11.848], [-5.974, 5.756, 11.838], [-3.948, 7.76, 11.86], [-0.574, 4.409, 11.868], [-5.198, 9.036, 11.869], [-2.598, 2.347, 11.892], [3.495, 4.279, 11.906], [-6.598, 8.383, 12.982], [-7.891, 9.688, 12.985], [-9.893, 7.693, 12.983], [-8.593, 6.394, 13.003], [0.792, 4.998, 13.028], [2.105, 3.685, 13.025], [-4.586, 6.38, 13.028], [-3.252, 5.044, 13.035], [-1.245, 7.043, 13.033], [-2.553, 8.365, 13.043], [-1.208, 3.001, 13.09], [0.139, 1.665, 13.09], [-3.241, 3.017, 13.898], [-6.595, 6.384, 13.888], [-7.881, 11.68, 13.889], [-1.233, 5.033, 13.902], [-4.582, 8.394, 13.889], [-9.888, 9.695, 13.898], [-9.253, 7.036, 15.109], [-0.55, 2.346, 15.146], [-3.904, 5.701, 15.122], [-7.24, 9.035, 15.108], [1.455, 4.352, 15.129], [-1.897, 7.707, 15.13], [-5.224, 9.027, 15.96], [3.479, 4.333, 15.961], [-3.888, 3.677, 15.964], [-7.232, 7.019, 15.959], [1.473, 2.33, 15.964], [-1.883, 5.684, 15.967], [-3.919, 7.72, 15.961], [-7.254, 11.055, 15.962], [-2.576, 2.363, 15.967], [-5.927, 5.715, 15.956], [-9.261, 9.051, 15.959], [-0.569, 4.37, 15.967], [-2.55, 8.358, 17.099], [-9.902, 7.682, 17.094], [-1.209, 3.002, 17.107], [-4.558, 6.35, 17.096], [-7.894, 9.686, 17.091], [0.799, 5.008, 17.099], [-8.603, 6.383, 17.092], [0.102, 1.691, 17.107], [-3.252, 5.046, 17.099], [-6.594, 8.388, 17.092], [2.107, 3.701, 17.1], [-1.244, 7.053, 17.102], [-4.562, 8.384, 17.929], [-7.897, 11.719, 17.93], [-3.222, 3.031, 17.931], [-6.569, 6.377, 17.928], [-9.903, 9.713, 17.929], [-1.214, 5.038, 17.931], [-9.308, 6.976, 19.198], [-0.61, 2.294, 19.197], [-3.959, 5.644, 19.197], [-7.3, 8.983, 19.196], [1.396, 4.301, 19.195], [-1.953, 7.651, 19.199], [-5.266, 8.977, 20.032], [3.431, 4.294, 20.025], [-3.93, 3.628, 20.029], [-7.274, 6.969, 20.031], [1.424, 2.285, 20.024], [-1.924, 5.636, 20.027], [-3.966, 7.676, 20.03], [-7.306, 11.016, 20.031], [-2.623, 2.32, 20.022], [-5.973, 5.668, 20.029], [-9.313, 9.006, 20.028], [-0.617, 4.329, 20.024], [-2.599, 8.313, 21.166], [-9.951, 7.638, 21.169], [-1.258, 2.961, 21.16], [-4.608, 6.309, 21.158], [-7.947, 9.648, 21.161], [0.75, 4.967, 21.161], [-8.645, 6.334, 21.167], [0.051, 1.649, 21.166], [-3.296, 4.999, 21.164], [-6.638, 8.341, 21.165], [2.059, 3.654, 21.161], [-1.289, 7.005, 21.164], [-4.616, 8.329, 22.013], [-7.964, 11.668, 22.003], [-3.266, 2.979, 21.997], [-6.621, 6.321, 22.011], [-9.963, 9.662, 22.0], [-1.263, 4.989, 21.998]]}, "structure_relaxed_in_r2scan": {"lattice_angstrom": [[4.014, 4.014, 0.0], [-12.041, 8.028, 0.0], [4.362, -2.698, 37.225]], "species": ["Os", "Os", "Os", "Os", "Os", "Os", "B", "B", "B", "B", "B", "B", "B", "B", "B", "B", "B", "B", "B", "B", "B", "B", "B", "B", "B", "B", "B", "B", "B", "B", "Os", "Os", "Os", "Os", "Os", "Os", "Al", "Al", "Al", "Al", "Al", "As", "As", "As", "As", "As", "As", "Al", "Al", "Al", "Al", "Al", "As", "As", "As", "As", "As", "Al", "Al", "Al", "Al", "Al", "As", "As", "As", "As", "As", "Al", "Al", "Al", "Al", "Al", "As", "As", "As", "As", "As", "Al", "Al", "Al", "Al", "Al", "As", "As", "As", "As", "As", "Al", "Al", "Al", "Al", "Al", "As", "As", "As", "As", "As", "Al", "Al", "Al", "Al", "Al", "As", "As", "As", "As", "As", "Al", "Al", "Al", "Al", "Os", "Os", "Os", "Os", "Os", "Os", "B", "B", "B", "B", "B", "B", "B", "B", "B", "B", "B", "B", "B", "B", "B", "B", "B", "B", "B", "B", "B", "B", "B", "B", "Os", "Os", "Os", "Os", "Os", "Os", "Os", "Os", "Os", "Os", "Os", "Os", "B", "B", "B", "B", "B", "B", "B", "B", "B", "B", "B", "B", "B", "B", "B", "B", "B", "B", "B", "B", "B", "B", "B", "B", "Os", "Os", "Os", "Os", "Os", "Os", "Os", "Os", "Os", "Os", "Os", "Os", "B", "B", "B", "B", "B", "B", "B", "B", "B", "B", "B", "B", "B", "B", "B", "B", "B", "B", "B", "B", "B", "B", "B", "B", "Os", "Os", "Os", "Os", "Os", "Os"], "cartesian_positions_angstrom": [[-8.344, 8.361, -13.998], [-2.94, 7.015, -13.985], [0.438, 3.691, -13.989], [-4.977, 5.002, -13.98], [-6.315, 10.361, -13.972], [-1.572, 1.667, -13.953], [-8.317, 6.307, -13.137], [-6.304, 8.322, -13.126], [0.399, 5.705, -13.117], [-1.593, 3.7, -13.112], [-2.915, 4.997, -13.126], [-4.997, 7.016, -13.129], [0.414, 1.654, -13.085], [-6.996, 5.004, -13.097], [2.447, 3.662, -13.074], [-0.929, 7.004, -13.1], [-10.339, 8.367, -13.079], [-8.321, 10.364, -13.087], [-7.707, 7.668, -12.058], [1.067, 3.055, -12.002], [-2.223, 2.294, -11.972], [-6.936, 10.98, -11.948], [-4.31, 4.4, -11.972], [-5.704, 9.716, -11.976], [-3.608, 7.609, -11.968], [-0.17, 4.341, -11.978], [-8.935, 8.956, -11.95], [-0.99, 1.042, -11.882], [-5.604, 5.601, -11.923], [-2.334, 6.421, -11.918], [-7.724, 5.639, -11.18], [-2.21, 4.368, -11.188], [-0.225, 6.403, -11.177], [-5.703, 7.652, -11.194], [-10.976, 9.053, -11.133], [-8.94, 11.002, -11.136], [-3.972, 5.983, -10.206], [0.224, 3.354, -10.093], [-8.271, 8.023, -10.078], [-6.39, 10.209, -9.943], [-2.026, 1.842, -9.873], [-3.147, 8.18, -9.169], [-4.862, 3.812, -9.152], [-10.286, 8.316, -8.642], [2.259, 3.773, -8.67], [-1.748, 4.002, -8.589], [-6.24, 8.146, -8.588], [0.23, 3.957, -7.194], [-8.235, 8.087, -7.193], [-3.756, 3.914, -7.063], [-4.233, 8.107, -7.061], [4.013, 3.998, -7.013], [0.007, 2.023, -5.679], [-8.072, 6.098, -5.698], [-8.035, 10.007, -5.668], [0.051, 5.935, -5.69], [-4.013, 6.012, -5.738], [-6.021, 10.034, -4.257], [-2.007, 6.021, -4.257], [-6.021, 6.021, -4.257], [-10.034, 10.034, -4.257], [-2.007, 2.007, -4.257], [-10.034, 8.028, -2.838], [-2.007, 8.028, -2.838], [-6.021, 8.028, -2.838], [2.007, 4.014, -2.838], [-2.007, 4.014, -2.838], [-4.014, 8.028, -1.419], [0.0, 4.014, -1.419], [-4.014, 4.014, -1.419], [-8.028, 8.028, -1.419], [4.014, 4.014, -1.419], [-8.028, 6.021, 0.0], [0.0, 6.021, 0.0], [-4.014, 6.021, 0.0], [-8.028, 10.034, 0.0], [0.0, 2.007, 0.0], [-2.007, 6.021, 1.419], [2.007, 2.007, 1.419], [-2.007, 2.007, 1.419], [-6.021, 6.021, 1.419], [-6.021, 10.034, 1.419], [-2.007, 8.028, 2.838], [2.007, 4.014, 2.838], [-2.007, 4.014, 2.838], [-6.021, 8.028, 2.838], [-10.034, 8.028, 2.838], [0.0, 4.014, 4.257], [-8.028, 8.028, 4.257], [4.014, 4.014, 4.257], [-4.014, 4.014, 4.257], [-4.014, 8.028, 4.257], [-0.051, 6.031, 5.637], [-8.018, 10.037, 5.673], [0.089, 1.972, 5.689], [-4.134, 6.066, 5.678], [-8.004, 6.015, 5.71], [-2.107, 6.278, 7.003], [-2.018, 1.922, 6.96], [-6.022, 9.986, 7.123], [-9.925, 9.918, 7.222], [-6.059, 6.173, 7.287], [-1.98, 4.104, 8.013], [2.285, 4.033, 8.554], [-9.666, 7.882, 8.581], [-5.884, 4.127, 8.638], [-6.104, 8.168, 8.752], [0.043, 3.241, 9.012], [-11.599, 8.332, 9.944], [-4.088, 8.92, 9.944], [-2.329, 3.879, 10.323], [-9.239, 7.022, 11.054], [-7.223, 8.975, 11.036], [1.452, 4.314, 11.091], [-1.937, 7.688, 11.089], [-3.943, 5.637, 11.174], [-0.553, 2.288, 11.17], [-7.202, 6.929, 11.757], [-9.27, 9.084, 11.828], [-7.289, 11.034, 11.819], [1.544, 2.255, 11.824], [-1.848, 5.62, 11.813], [-3.906, 3.575, 11.872], [-5.976, 5.734, 11.842], [-3.984, 7.709, 11.857], [-0.605, 4.394, 11.851], [-5.204, 9.002, 11.865], [-2.637, 2.322, 11.884], [3.501, 4.25, 11.914], [-6.624, 8.357, 12.975], [-7.906, 9.659, 12.992], [-9.905, 7.674, 12.98], [-8.616, 6.369, 13.003], [0.779, 4.964, 13.032], [2.091, 3.657, 13.023], [-4.601, 6.335, 13.026], [-3.274, 5.017, 13.042], [-1.28, 7.011, 13.02], [-2.572, 8.327, 13.021], [-1.218, 2.969, 13.082], [0.124, 1.66, 13.078], [-3.273, 2.964, 13.891], [-6.628, 6.345, 13.867], [-7.897, 11.652, 13.885], [-1.264, 4.992, 13.883], [-4.615, 8.34, 13.876], [-9.919, 9.673, 13.891], [-9.25, 7.034, 15.111], [-0.539, 2.362, 15.148], [-3.886, 5.711, 15.125], [-7.243, 9.038, 15.114], [1.472, 4.362, 15.136], [-1.886, 7.72, 15.129], [-5.222, 9.016, 15.961], [3.485, 4.336, 15.967], [-3.879, 3.671, 15.969], [-7.228, 7.008, 15.958], [1.476, 2.327, 15.969], [-1.873, 5.678, 15.964], [-3.92, 7.722, 15.965], [-7.261, 11.059, 15.972], [-2.574, 2.368, 15.976], [-5.928, 5.718, 15.957], [-9.273, 9.05, 15.966], [-0.569, 4.376, 15.969], [-2.547, 8.356, 17.094], [-9.902, 7.679, 17.092], [-1.204, 3.007, 17.104], [-4.554, 6.348, 17.094], [-7.893, 9.684, 17.089], [0.805, 5.009, 17.099], [-8.6, 6.378, 17.084], [0.104, 1.691, 17.102], [-3.246, 5.044, 17.092], [-6.594, 8.382, 17.086], [2.11, 3.697, 17.099], [-1.24, 7.054, 17.092], [-4.554, 8.389, 17.934], [-7.89, 11.728, 17.941], [-3.209, 3.043, 17.94], [-6.561, 6.38, 17.933], [-9.896, 9.719, 17.938], [-1.203, 5.053, 17.937], [-9.305, 6.969, 19.199], [-0.614, 2.284, 19.199], [-3.958, 5.636, 19.195], [-7.296, 8.974, 19.197], [1.398, 4.288, 19.198], [-1.951, 7.642, 19.197], [-5.256, 8.982, 20.046], [3.44, 4.297, 20.041], [-3.923, 3.629, 20.04], [-7.266, 6.97, 20.046], [1.432, 2.285, 20.041], [-1.915, 5.637, 20.037], [-3.956, 7.68, 20.042], [-7.296, 11.018, 20.043], [-2.617, 2.319, 20.036], [-5.964, 5.668, 20.042], [-9.305, 9.008, 20.04], [-0.611, 4.33, 20.035], [-2.582, 8.307, 21.168], [-9.936, 7.637, 21.176], [-1.246, 2.954, 21.164], [-4.591, 6.304, 21.157], [-7.934, 9.647, 21.163], [0.762, 4.964, 21.165], [-8.64, 6.343, 21.176], [0.057, 1.652, 21.17], [-3.288, 4.999, 21.161], [-6.63, 8.346, 21.166], [2.066, 3.661, 21.168], [-1.284, 7.008, 21.167], [-4.614, 8.32, 22.021], [-7.962, 11.66, 22.012], [-3.271, 2.97, 22.006], [-6.617, 6.314, 22.02], [-9.964, 9.659, 22.005], [-1.266, 4.975, 21.999]]}}, {"contact_face": "(010)", "contact_strains_percent": [4.7, -1.5], "area_angstrom2": 96.7, "formula": "Al46As42B96Os56", "electron_barrier_eV": 0.69, "hole_barrier_eV": 1.3, "interface_energy_J_per_m2": 1.79, "rough_electron_barriers_at_the_semiconductors_upper_and_lower_faces_from_the_field_in_its_middle_eV": [0.78, 0.6], "k_mesh": [4, 2, 1], "largest_force_eV_per_angstrom": 0.109, "relaxation_settled": true, "thickest_mixed_layer_angstrom": 0.0, "contact_atoms": 152, "contact_atoms_over_3.6_angstrom_from_the_semiconductors": 98, "structure_from_the_learned_potential": {"lattice_angstrom": [[8.028, 0.0, 0.0], [0.0, 12.041, 0.0], [3.873, -0.562, 35.526]], "species": ["B", "B", "B", "B", "B", "B", "B", "B", "Os", "Os", "Os", "Os", "Os", "Os", "Os", "Os", "B", "B", "B", "B", "B", "B", "B", "B", "B", "B", "B", "B", "B", "B", "B", "B", "Os", "Os", "Os", "Os", "Os", "Os", "Os", "Os", "Al", "Al", "Al", "Al", "As", "As", "As", "As", "As", "As", "Al", "Al", "Al", "Al", "Al", "Al", "As", "As", "As", "As", "As", "As", "Al", "Al", "Al", "Al", "Al", "Al", "As", "As", "As", "As", "As", "As", "Al", "Al", "Al", "Al", "Al", "Al", "As", "As", "As", "As", "As", "As", "Al", "Al", "Al", "Al", "Al", "Al", "As", "As", "As", "As", "As", "As", "Al", "Al", "Al", "Al", "Al", "Al", "As", "As", "As", "As", "As", "As", "Al", "Al", "Al", "Al", "Al", "Al", "As", "As", "As", "As", "As", "As", "Al", "Al", "Al", "Al", "Al", "Al", "Os", "Os", "Os", "Os", "Os", "Os", "Os", "Os", "B", "B", "B", "B", "B", "B", "B", "B", "B", "B", "B", "B", "B", "B", "B", "B", "Os", "Os", "Os", "Os", "Os", "Os", "Os", "Os", "B", "B", "B", "B", "B", "B", "B", "B", "B", "B", "B", "B", "B", "B", "B", "B", "Os", "Os", "Os", "Os", "Os", "Os", "Os", "Os", "B", "B", "B", "B", "B", "B", "B", "B", "B", "B", "B", "B", "B", "B", "B", "B", "Os", "Os", "Os", "Os", "Os", "Os", "Os", "Os", "B", "B", "B", "B", "B", "B", "B", "B", "B", "B", "B", "B", "B", "B", "B", "B", "Os", "Os", "Os", "Os", "Os", "Os", "Os", "Os", "B", "B", "B", "B", "B", "B", "B", "B"], "cartesian_positions_angstrom": [[7.398, 9.543, -13.939], [3.385, 9.543, -13.939], [3.385, 6.528, -13.94], [7.399, 6.528, -13.94], [3.371, 0.528, -13.864], [7.385, 0.528, -13.864], [3.371, 3.507, -13.863], [7.384, 3.507, -13.863], [1.304, 6.53, -13.002], [1.304, 9.538, -13.003], [5.317, 9.538, -13.003], [5.318, 6.53, -13.002], [1.293, 0.537, -12.923], [5.307, 0.537, -12.923], [5.306, 3.493, -12.922], [1.292, 3.493, -12.922], [3.364, 6.539, -12.076], [3.363, 9.53, -12.076], [7.377, 9.53, -12.076], [7.378, 6.539, -12.076], [3.372, 0.536, -11.914], [7.386, 3.491, -11.913], [7.386, 0.536, -11.914], [3.372, 3.491, -11.913], [4.462, 8.033, -11.627], [0.448, 8.033, -11.627], [4.452, 11.066, -11.592], [0.438, 11.066, -11.592], [4.451, 5.003, -11.593], [0.438, 5.003, -11.593], [4.465, 2.015, -11.436], [0.451, 2.015, -11.436], [6.443, 11.014, -10.789], [2.43, 11.014, -10.789], [6.445, 5.059, -10.787], [2.431, 5.059, -10.787], [6.519, 8.034, -10.752], [2.505, 8.034, -10.752], [6.398, 2.014, -10.588], [2.384, 2.014, -10.588], [4.42, 6.42, -9.798], [0.406, 6.419, -9.797], [0.402, 9.653, -9.803], [4.416, 9.654, -9.802], [2.254, 3.742, -8.708], [6.267, 3.742, -8.708], [6.262, 0.282, -8.706], [2.248, 0.282, -8.706], [5.658, 8.044, -8.301], [1.644, 8.043, -8.301], [4.206, 3.908, -7.229], [0.192, 3.908, -7.229], [4.201, 0.104, -7.229], [0.187, 0.104, -7.23], [3.681, 8.025, -6.896], [7.694, 8.026, -6.896], [4.059, 2.006, -5.691], [3.991, 5.923, -5.7], [3.99, 10.129, -5.7], [8.073, 2.006, -5.691], [8.004, 5.924, -5.7], [8.004, 10.13, -5.7], [6.021, 10.034, -4.257], [6.021, 2.007, -4.257], [6.021, 6.021, -4.257], [2.007, 10.034, -4.257], [2.007, 2.007, -4.257], [2.007, 6.021, -4.257], [6.021, 0.0, -2.838], [6.021, 4.014, -2.838], [6.021, 8.028, -2.838], [2.007, 12.041, -2.838], [2.007, 4.014, -2.838], [2.007, 8.028, -2.838], [0.0, 8.028, -1.419], [0.0, 0.0, -1.419], [0.0, 4.014, -1.419], [4.014, 8.028, -1.419], [4.014, 0.0, -1.419], [4.014, 4.014, -1.419], [0.0, 10.034, 0.0], [0.0, 2.007, 0.0], [0.0, 6.021, 0.0], [4.014, 10.034, 0.0], [4.014, 2.007, 0.0], [4.014, 6.021, 0.0], [2.007, 6.021, 1.419], [2.007, 10.034, 1.419], [2.007, 2.007, 1.419], [6.021, 6.021, 1.419], [6.021, 10.034, 1.419], [6.021, 2.007, 1.419], [2.007, 8.028, 2.838], [2.007, 0.0, 2.838], [2.007, 4.014, 2.838], [6.021, 8.028, 2.838], [6.021, 0.0, 2.838], [6.021, 4.014, 2.838], [4.014, 4.014, 4.257], [4.014, 8.028, 4.257], [4.014, 0.0, 4.257], [8.028, 4.014, 4.257], [8.028, 8.028, 4.257], [8.028, 0.0, 4.257], [3.914, 6.018, 5.68], [4.073, 10.021, 5.706], [4.054, 2.022, 5.687], [7.927, 6.018, 5.68], [8.086, 10.021, 5.706], [8.068, 2.022, 5.687], [1.885, 6.01, 7.09], [5.899, 6.01, 7.09], [6.067, 2.075, 7.1], [2.054, 2.074, 7.1], [2.076, 9.976, 7.134], [6.09, 9.976, 7.134], [6.109, 0.025, 8.444], [2.096, 0.024, 8.445], [1.99, 7.946, 8.573], [6.004, 7.946, 8.573], [5.979, 4.067, 8.572], [1.965, 4.067, 8.572], [0.18, 11.976, 9.932], [4.194, 11.976, 9.932], [4.137, 3.177, 9.969], [4.141, 8.788, 9.974], [0.127, 8.788, 9.974], [0.124, 3.176, 9.97], [6.496, 1.445, 11.024], [2.482, 1.445, 11.024], [2.476, 10.486, 11.059], [6.489, 10.485, 11.059], [2.262, 7.543, 11.114], [6.276, 7.543, 11.114], [6.275, 4.405, 11.11], [2.261, 4.405, 11.11], [4.284, 7.469, 11.88], [0.27, 7.469, 11.88], [4.285, 4.47, 11.878], [0.271, 4.47, 11.878], [4.405, 1.442, 11.906], [0.391, 1.442, 11.906], [4.404, 10.49, 11.918], [0.391, 10.49, 11.918], [7.23, 5.972, 12.221], [3.217, 5.972, 12.221], [7.267, 11.992, 12.356], [3.253, 11.992, 12.356], [3.209, 2.938, 12.36], [7.223, 2.938, 12.36], [3.212, 8.997, 12.374], [7.226, 8.997, 12.374], [5.174, 5.97, 13.255], [1.16, 5.97, 13.255], [1.159, 2.957, 13.318], [5.173, 2.957, 13.318], [5.195, 11.993, 13.332], [1.182, 11.992, 13.332], [5.174, 8.973, 13.329], [1.16, 8.973, 13.329], [7.252, 5.966, 14.207], [3.238, 5.966, 14.206], [7.261, 11.991, 14.24], [3.247, 11.991, 14.24], [3.238, 2.945, 14.241], [7.251, 2.945, 14.241], [7.253, 8.988, 14.252], [3.239, 8.988, 14.252], [0.305, 4.464, 14.665], [4.319, 4.464, 14.665], [0.304, 7.468, 14.672], [4.318, 7.468, 14.672], [0.304, 10.493, 14.692], [4.317, 10.493, 14.692], [0.303, 1.448, 14.692], [4.317, 1.448, 14.692], [6.396, 4.471, 15.601], [2.382, 4.471, 15.601], [6.395, 7.465, 15.607], [2.381, 7.465, 15.607], [6.392, 10.489, 15.625], [2.379, 10.489, 15.625], [6.392, 1.456, 15.623], [2.379, 1.456, 15.623], [0.309, 4.46, 16.539], [4.323, 4.46, 16.539], [0.308, 7.47, 16.544], [4.322, 7.47, 16.544], [0.303, 10.492, 16.559], [4.317, 10.492, 16.559], [0.304, 1.453, 16.558], [4.317, 1.453, 16.558], [7.232, 5.963, 16.988], [3.218, 5.963, 16.988], [7.229, 8.975, 16.992], [3.216, 8.975, 16.992], [7.229, 11.995, 17.007], [3.215, 11.995, 17.007], [7.229, 2.965, 16.996], [3.216, 2.965, 16.996], [1.145, 5.962, 17.924], [5.159, 5.962, 17.924], [1.144, 8.984, 17.928], [5.157, 8.984, 17.928], [1.145, 11.995, 17.942], [5.159, 11.995, 17.942], [1.145, 2.957, 17.933], [5.159, 2.957, 17.933], [7.231, 5.952, 18.86], [3.217, 5.952, 18.86], [7.229, 8.99, 18.863], [3.216, 8.99, 18.863], [7.233, 12.0, 18.877], [3.219, 12.0, 18.877], [7.232, 2.948, 18.87], [3.219, 2.948, 18.87], [0.309, 4.453, 19.317], [4.323, 4.453, 19.317], [0.299, 7.471, 19.29], [4.313, 7.471, 19.29], [0.308, 10.493, 19.319], [4.322, 10.493, 19.319], [0.308, 1.457, 19.332], [4.322, 1.457, 19.332], [6.396, 4.448, 20.252], [2.383, 4.448, 20.252], [6.388, 7.475, 20.221], [2.374, 7.475, 20.221], [6.396, 10.504, 20.254], [2.382, 10.504, 20.254], [6.393, 1.457, 20.268], [2.38, 1.457, 20.268], [0.308, 4.436, 21.189], [4.322, 4.436, 21.189], [0.298, 7.472, 21.146], [4.311, 7.472, 21.146], [0.307, 10.51, 21.191], [4.321, 10.51, 21.191], [0.303, 1.454, 21.205], [4.317, 1.454, 21.205]]}, "structure_relaxed_in_r2scan": {"lattice_angstrom": [[8.028, 0.0, 0.0], [0.0, 12.041, 0.0], [3.728, -0.824, 35.536]], "species": ["B", "B", "B", "B", "B", "B", "B", "B", "Os", "Os", "Os", "Os", "Os", "Os", "Os", "Os", "B", "B", "B", "B", "B", "B", "B", "B", "B", "B", "B", "B", "B", "B", "B", "B", "Os", "Os", "Os", "Os", "Os", "Os", "Os", "Os", "Al", "Al", "Al", "Al", "As", "As", "As", "As", "As", "As", "Al", "Al", "Al", "Al", "Al", "Al", "As", "As", "As", "As", "As", "As", "Al", "Al", "Al", "Al", "Al", "Al", "As", "As", "As", "As", "As", "As", "Al", "Al", "Al", "Al", "Al", "Al", "As", "As", "As", "As", "As", "As", "Al", "Al", "Al", "Al", "Al", "Al", "As", "As", "As", "As", "As", "As", "Al", "Al", "Al", "Al", "Al", "Al", "As", "As", "As", "As", "As", "As", "Al", "Al", "Al", "Al", "Al", "Al", "As", "As", "As", "As", "As", "As", "Al", "Al", "Al", "Al", "Al", "Al", "Os", "Os", "Os", "Os", "Os", "Os", "Os", "Os", "B", "B", "B", "B", "B", "B", "B", "B", "B", "B", "B", "B", "B", "B", "B", "B", "Os", "Os", "Os", "Os", "Os", "Os", "Os", "Os", "B", "B", "B", "B", "B", "B", "B", "B", "B", "B", "B", "B", "B", "B", "B", "B", "Os", "Os", "Os", "Os", "Os", "Os", "Os", "Os", "B", "B", "B", "B", "B", "B", "B", "B", "B", "B", "B", "B", "B", "B", "B", "B", "Os", "Os", "Os", "Os", "Os", "Os", "Os", "Os", "B", "B", "B", "B", "B", "B", "B", "B", "B", "B", "B", "B", "B", "B", "B", "B", "Os", "Os", "Os", "Os", "Os", "Os", "Os", "Os", "B", "B", "B", "B", "B", "B", "B", "B"], "cartesian_positions_angstrom": [[7.451, 9.539, -13.94], [3.437, 9.539, -13.94], [3.421, 6.532, -13.93], [7.434, 6.532, -13.93], [3.43, 0.553, -13.851], [7.444, 0.553, -13.851], [3.414, 3.498, -13.84], [7.427, 3.498, -13.84], [1.344, 6.533, -13.012], [1.363, 9.488, -13.024], [5.377, 9.488, -13.024], [5.358, 6.533, -13.012], [1.361, 0.598, -12.929], [5.375, 0.598, -12.929], [5.351, 3.488, -12.916], [1.338, 3.488, -12.916], [3.401, 6.561, -12.066], [3.416, 9.507, -12.075], [7.43, 9.507, -12.075], [7.415, 6.561, -12.066], [3.447, 0.561, -11.909], [7.439, 3.494, -11.903], [7.46, 0.561, -11.909], [3.425, 3.494, -11.903], [4.53, 8.033, -11.604], [0.516, 8.033, -11.604], [4.506, 11.082, -11.614], [0.493, 11.082, -11.614], [4.491, 5.008, -11.583], [0.477, 5.008, -11.583], [4.512, 2.028, -11.386], [0.498, 2.028, -11.386], [6.486, 11.006, -10.849], [2.473, 11.006, -10.849], [6.481, 5.078, -10.804], [2.468, 5.078, -10.804], [6.612, 8.047, -10.687], [2.598, 8.047, -10.687], [6.438, 2.007, -10.57], [2.425, 2.007, -10.57], [4.51, 6.471, -9.79], [0.497, 6.471, -9.79], [0.5, 9.64, -9.806], [4.514, 9.64, -9.807], [2.226, 3.77, -8.707], [6.239, 3.77, -8.707], [6.222, 0.24, -8.721], [2.208, 0.24, -8.721], [5.712, 8.062, -8.248], [1.698, 8.063, -8.248], [4.182, 3.918, -7.227], [0.168, 3.919, -7.227], [4.165, 0.084, -7.238], [0.151, 0.084, -7.238], [3.728, 8.032, -6.872], [7.741, 8.032, -6.872], [4.053, 2.0, -5.698], [3.999, 5.922, -5.686], [3.997, 10.136, -5.68], [8.067, 2.0, -5.697], [8.013, 5.922, -5.686], [8.011, 10.136, -5.68], [6.021, 10.034, -4.257], [6.021, 2.007, -4.257], [6.021, 6.021, -4.257], [2.007, 10.034, -4.257], [2.007, 2.007, -4.257], [2.007, 6.021, -4.257], [6.021, 0.0, -2.838], [6.021, 4.014, -2.838], [6.021, 8.028, -2.838], [2.007, 12.041, -2.838], [2.007, 4.014, -2.838], [2.007, 8.028, -2.838], [0.0, 8.028, -1.419], [0.0, 0.0, -1.419], [0.0, 4.014, -1.419], [4.014, 8.028, -1.419], [4.014, 0.0, -1.419], [4.014, 4.014, -1.419], [0.0, 10.034, 0.0], [0.0, 2.007, 0.0], [0.0, 6.021, 0.0], [4.014, 10.034, 0.0], [4.014, 2.007, 0.0], [4.014, 6.021, 0.0], [2.007, 6.021, 1.419], [2.007, 10.034, 1.419], [2.007, 2.007, 1.419], [6.021, 6.021, 1.419], [6.021, 10.034, 1.419], [6.021, 2.007, 1.419], [2.007, 8.028, 2.838], [2.007, 0.0, 2.838], [2.007, 4.014, 2.838], [6.021, 8.028, 2.838], [6.021, 0.0, 2.838], [6.021, 4.014, 2.838], [4.014, 4.014, 4.257], [4.014, 8.028, 4.257], [4.014, 0.0, 4.257], [8.028, 4.014, 4.257], [8.028, 8.028, 4.257], [8.028, 0.0, 4.257], [4.03, 6.01, 5.678], [4.06, 10.031, 5.743], [3.975, 2.027, 5.638], [8.043, 6.01, 5.678], [8.073, 10.031, 5.743], [7.989, 2.027, 5.638], [2.023, 5.97, 7.106], [6.037, 5.97, 7.106], [5.974, 2.074, 7.042], [1.96, 2.074, 7.042], [2.062, 10.01, 7.227], [6.076, 10.01, 7.227], [5.958, 0.13, 8.474], [1.945, 0.13, 8.474], [2.182, 7.907, 8.593], [6.195, 7.907, 8.593], [6.147, 3.992, 8.572], [2.134, 3.992, 8.572], [0.096, 11.542, 9.988], [4.11, 11.542, 9.988], [4.158, 2.799, 9.97], [4.192, 8.787, 10.061], [0.178, 8.787, 10.061], [0.144, 2.799, 9.97], [6.364, 1.108, 10.964], [2.35, 1.108, 10.964], [2.224, 10.225, 11.29], [6.237, 10.225, 11.29], [2.2, 7.322, 11.094], [6.214, 7.322, 11.094], [6.18, 4.132, 11.084], [2.166, 4.132, 11.084], [4.219, 7.197, 11.871], [0.205, 7.197, 11.871], [4.187, 4.212, 11.861], [0.173, 4.212, 11.861], [4.296, 1.188, 11.883], [0.282, 1.188, 11.883], [4.264, 10.221, 12.07], [0.25, 10.221, 12.07], [7.113, 5.713, 12.232], [3.1, 5.713, 12.232], [7.185, 11.76, 12.415], [3.171, 11.76, 12.415], [3.105, 2.662, 12.338], [7.119, 2.662, 12.338], [3.148, 8.698, 12.442], [7.162, 8.698, 12.442], [5.054, 5.686, 13.241], [1.04, 5.686, 13.241], [1.048, 2.709, 13.316], [5.062, 2.709, 13.316], [5.116, 11.839, 13.388], [1.102, 11.839, 13.388], [5.103, 8.633, 13.412], [1.089, 8.633, 13.412], [7.139, 5.695, 14.198], [3.126, 5.695, 14.198], [7.182, 11.765, 14.284], [3.169, 11.765, 14.284], [3.126, 2.693, 14.23], [7.14, 2.693, 14.23], [7.175, 8.693, 14.313], [3.162, 8.693, 14.313], [0.208, 4.211, 14.666], [4.221, 4.211, 14.666], [0.206, 7.156, 14.721], [4.22, 7.156, 14.721], [0.252, 10.238, 14.711], [4.265, 10.238, 14.711], [0.209, 1.236, 14.742], [4.222, 1.236, 14.742], [6.297, 4.192, 15.628], [2.283, 4.192, 15.628], [6.295, 7.198, 15.662], [2.281, 7.198, 15.662], [6.317, 10.249, 15.644], [2.303, 10.249, 15.644], [6.294, 1.189, 15.657], [2.28, 1.189, 15.657], [0.217, 4.203, 16.539], [4.23, 4.203, 16.539], [0.212, 7.183, 16.575], [4.225, 7.183, 16.575], [0.23, 10.236, 16.567], [4.243, 10.236, 16.567], [0.207, 1.214, 16.583], [4.221, 1.214, 16.583], [7.144, 5.687, 17.026], [3.13, 5.687, 17.026], [7.143, 8.721, 17.012], [3.129, 8.721, 17.012], [7.156, 11.739, 17.032], [3.142, 11.739, 17.032], [7.146, 2.712, 17.022], [3.133, 2.712, 17.022], [1.058, 5.668, 17.951], [5.072, 5.668, 17.951], [1.067, 8.712, 17.944], [5.08, 8.712, 17.944], [1.076, 11.748, 17.967], [5.089, 11.748, 17.967], [1.068, 2.731, 17.954], [5.082, 2.731, 17.954], [7.137, 5.684, 18.874], [3.123, 5.684, 18.874], [7.142, 8.739, 18.877], [3.129, 8.739, 18.877], [7.158, 11.747, 18.889], [3.145, 11.747, 18.889], [7.148, 2.696, 18.878], [3.135, 2.696, 18.878], [0.216, 4.188, 19.352], [4.23, 4.188, 19.352], [0.199, 7.207, 19.296], [4.213, 7.207, 19.296], [0.23, 10.242, 19.348], [4.244, 10.242, 19.348], [0.22, 1.208, 19.348], [4.234, 1.208, 19.348], [6.295, 4.161, 20.266], [2.281, 4.161, 20.266], [6.288, 7.226, 20.22], [2.274, 7.226, 20.22], [6.309, 10.275, 20.268], [2.295, 10.275, 20.268], [6.304, 1.194, 20.263], [2.29, 1.194, 20.263], [0.216, 4.173, 21.215], [4.23, 4.173, 21.215], [0.202, 7.197, 21.13], [4.216, 7.197, 21.13], [0.237, 10.253, 21.221], [4.251, 10.253, 21.221], [0.213, 1.21, 21.201], [4.227, 1.21, 21.201]]}}, {"contact_face": "(001)", "contact_strains_percent": [4.0, -4.2], "area_angstrom2": 80.6, "formula": "Al45As40B72Os37", "electron_barrier_eV": 0.53, "hole_barrier_eV": 1.46, "interface_energy_J_per_m2": 2.04, "rough_electron_barriers_at_the_semiconductors_upper_and_lower_faces_from_the_field_in_its_middle_eV": [0.68, 0.38], "k_mesh": [4, 4, 1], "largest_force_eV_per_angstrom": 0.082, "relaxation_settled": true, "thickest_mixed_layer_angstrom": 0.2, "contact_atoms": 109, "contact_atoms_over_3.6_angstrom_from_the_semiconductors": 56, "structure_from_the_learned_potential": {"lattice_angstrom": [[4.014, 8.028, 0.0], [-8.028, 4.014, 0.0], [-1.42, -3.96, 36.014]], "species": ["Os", "Os", "Os", "Os", "Os", "Os", "B", "B", "B", "B", "B", "B", "B", "B", "B", "B", "B", "B", "B", "B", "B", "B", "B", "B", "B", "B", "B", "B", "B", "B", "Os", "Os", "Os", "Os", "Os", "Os", "Al", "Al", "Al", "Al", "Os", "As", "As", "As", "As", "As", "Al", "Al", "Al", "Al", "Al", "As", "As", "As", "As", "As", "Al", "Al", "Al", "Al", "Al", "As", "As", "As", "As", "As", "Al", "Al", "Al", "Al", "Al", "As", "As", "As", "As", "As", "Al", "Al", "Al", "Al", "Al", "As", "As", "As", "As", "As", "Al", "Al", "Al", "Al", "Al", "As", "As", "As", "As", "As", "Al", "Al", "Al", "Al", "Al", "As", "As", "As", "As", "As", "Al", "Al", "Al", "Al", "Al", "As", "As", "As", "As", "As", "Al", "Al", "Al", "Al", "Al", "Al", "Os", "Os", "Os", "Os", "Os", "Os", "B", "B", "B", "B", "B", "B", "B", "B", "B", "B", "B", "B", "B", "B", "B", "B", "B", "B", "B", "B", "B", "B", "B", "B", "Os", "Os", "Os", "Os", "Os", "Os", "Os", "Os", "Os", "Os", "Os", "Os", "B", "B", "B", "B", "B", "B", "B", "B", "B", "B", "B", "B", "B", "B", "B", "B", "B", "B", "B", "B", "B", "B", "B", "B", "Os", "Os", "Os", "Os", "Os", "Os"], "cartesian_positions_angstrom": [[-7.252, 4.047, -16.703], [-3.234, 2.045, -16.698], [-1.885, 4.72, -16.692], [-4.569, 9.406, -16.688], [-0.557, 7.397, -16.677], [-5.918, 6.741, -16.67], [-5.395, 4.786, -15.829], [0.249, 1.963, -15.818], [-3.756, 3.986, -15.811], [-4.038, 7.481, -15.808], [-1.372, 2.786, -15.794], [1.598, 4.664, -15.788], [-2.421, 6.65, -15.79], [2.928, 7.321, -15.779], [-2.703, 10.147, -15.774], [-1.077, 9.343, -15.77], [-0.038, 5.469, -15.761], [1.292, 8.142, -15.755], [-6.463, 3.656, -14.702], [-1.353, 7.802, -14.698], [-5.13, 6.342, -14.7], [-0.007, 0.41, -14.694], [-4.011, 2.452, -14.693], [-3.765, 9.022, -14.678], [-2.466, 1.657, -14.674], [1.311, 3.123, -14.671], [2.696, 5.784, -14.666], [-2.62, 5.09, -14.648], [0.208, 7.015, -14.631], [-1.142, 4.341, -14.609], [2.134, 7.72, -13.874], [-4.557, 4.451, -13.862], [-1.87, 9.766, -13.844], [-0.542, 2.378, -13.832], [0.805, 5.051, -13.82], [-3.264, 7.029, -13.816], [-2.854, 2.866, -12.892], [-4.821, 8.828, -12.749], [-7.106, 4.334, -12.723], [-0.884, 7.256, -12.699], [-5.962, 6.586, -12.612], [-3.764, 5.638, -11.758], [-0.205, 2.908, -11.398], [-0.027, 9.313, -11.428], [-4.01, 10.546, -11.298], [0.062, 5.452, -11.277], [-5.938, 6.167, -10.124], [-1.946, 10.017, -9.998], [-2.008, 5.894, -9.941], [-2.047, 1.925, -9.904], [2.028, 6.079, -9.851], [-5.964, 4.098, -8.676], [-2.06, 7.984, -8.594], [-5.96, 8.028, -8.52], [-2.074, 3.946, -8.483], [1.999, 8.031, -8.425], [-7.948, 4.025, -7.128], [0.01, 3.995, -7.117], [-4.068, 4.037, -7.084], [-0.06, 8.026, -7.083], [-3.999, 8.014, -7.065], [-0.026, 10.042, -5.694], [-4.015, 6.02, -5.666], [-3.993, 10.048, -5.704], [0.013, 2.001, -5.699], [-0.007, 6.004, -5.703], [2.007, 6.021, -4.257], [-2.007, 2.007, -4.257], [-2.007, 6.021, -4.257], [-2.007, 10.034, -4.257], [-6.021, 6.021, -4.257], [2.007, 8.028, -2.838], [-2.007, 4.014, -2.838], [-2.007, 8.028, -2.838], [-6.021, 4.014, -2.838], [2.007, 4.014, -2.838], [-4.014, 8.028, -1.419], [4.014, 8.028, -1.419], [0.0, 4.014, -1.419], [0.0, 8.028, -1.419], [-4.014, 4.014, -1.419], [-4.014, 10.034, 0.0], [0.0, 2.007, 0.0], [0.0, 6.021, 0.0], [-4.014, 2.007, 0.0], [-4.014, 6.021, 0.0], [-2.007, 6.021, 1.419], [-2.007, 10.034, 1.419], [-6.021, 6.021, 1.419], [2.007, 6.021, 1.419], [-2.007, 2.007, 1.419], [-2.007, 8.028, 2.838], [-6.021, 4.014, 2.838], [2.007, 4.014, 2.838], [2.007, 8.028, 2.838], [-2.007, 4.014, 2.838], [0.0, 4.014, 4.257], [0.0, 8.028, 4.257], [-4.014, 4.014, 4.257], [-4.014, 8.028, 4.257], [0.0, 0.0, 4.257], [0.081, 6.001, 5.739], [-4.031, 2.02, 5.634], [-4.066, 5.977, 5.705], [-4.064, 10.07, 5.641], [0.01, 2.011, 5.774], [-2.052, 10.169, 6.955], [-2.005, 5.897, 7.026], [-2.096, 2.022, 7.093], [2.108, 6.009, 7.226], [-6.007, 6.004, 7.27], [-2.063, 8.072, 8.147], [-2.186, 3.96, 8.54], [2.128, 8.147, 8.619], [-5.619, 8.064, 8.67], [-6.156, 3.849, 8.823], [-0.039, 7.216, 9.14], [0.42, 4.168, 9.993], [-0.436, 1.432, 10.153], [-1.324, 9.724, 10.171], [-4.043, 4.292, 10.2], [-2.658, 7.159, 10.33], [0.739, 8.767, 11.164], [-1.878, 3.444, 11.167], [-4.742, 8.114, 11.172], [-3.316, 10.855, 11.178], [-6.047, 5.438, 11.209], [-0.593, 6.126, 11.265], [-2.783, 8.86, 11.918], [-3.857, 2.724, 11.927], [-4.102, 6.161, 11.926], [-2.539, 5.408, 11.964], [-5.419, 3.5, 11.972], [-1.217, 8.093, 11.979], [2.834, 6.062, 12.003], [1.333, 6.817, 12.014], [1.455, 3.384, 12.037], [-1.415, 1.487, 12.079], [0.12, 0.696, 12.082], [-0.053, 4.181, 12.115], [-2.514, 10.4, 13.106], [-0.103, 9.193, 13.113], [-2.771, 3.85, 13.123], [-3.856, 7.728, 13.126], [-5.183, 5.051, 13.131], [-4.138, 11.2, 13.139], [1.527, 8.37, 13.152], [-5.473, 8.536, 13.149], [-6.808, 5.865, 13.161], [-1.157, 3.035, 13.177], [-1.446, 6.537, 13.192], [0.2, 5.716, 13.209], [-4.637, 3.105, 13.997], [-3.322, 5.791, 14.011], [-1.99, 8.481, 14.01], [2.059, 6.452, 14.072], [-0.638, 1.1, 14.081], [0.716, 3.774, 14.088], [0.699, 8.79, 15.252], [-3.311, 10.805, 15.254], [-0.64, 6.118, 15.273], [-4.65, 8.122, 15.255], [-1.978, 3.442, 15.264], [-5.989, 5.448, 15.262], [-3.842, 2.699, 16.115], [0.175, 0.695, 16.147], [-1.17, 8.059, 16.112], [2.856, 6.046, 16.138], [-2.508, 5.378, 16.122], [1.516, 3.365, 16.153], [-5.454, 3.508, 16.113], [-1.455, 1.508, 16.147], [-2.785, 8.87, 16.119], [1.229, 6.858, 16.135], [-4.121, 6.185, 16.122], [-0.113, 4.182, 16.152], [-0.11, 9.197, 17.232], [-4.12, 11.209, 17.233], [-1.453, 6.527, 17.236], [-5.462, 8.527, 17.233], [-2.788, 3.848, 17.24], [-6.798, 5.851, 17.244], [-2.502, 10.399, 17.23], [1.51, 8.388, 17.238], [-3.838, 7.716, 17.227], [0.173, 5.712, 17.245], [-5.175, 5.038, 17.233], [-1.169, 3.038, 17.248], [-4.647, 3.107, 18.1], [-0.636, 1.106, 18.119], [-1.974, 8.462, 18.095], [2.043, 6.453, 18.106], [-3.31, 5.785, 18.108], [0.701, 3.777, 18.121]]}, "structure_relaxed_in_r2scan": {"lattice_angstrom": [[4.014, 8.028, 0.0], [-8.028, 4.014, 0.0], [-1.44, -3.974, 35.993]], "species": ["Os", "Os", "Os", "Os", "Os", "Os", "B", "B", "B", "B", "B", "B", "B", "B", "B", "B", "B", "B", "B", "B", "B", "B", "B", "B", "B", "B", "B", "B", "B", "B", "Os", "Os", "Os", "Os", "Os", "Os", "Al", "Al", "Al", "Al", "Os", "As", "As", "As", "As", "As", "Al", "Al", "Al", "Al", "Al", "As", "As", "As", "As", "As", "Al", "Al", "Al", "Al", "Al", "As", "As", "As", "As", "As", "Al", "Al", "Al", "Al", "Al", "As", "As", "As", "As", "As", "Al", "Al", "Al", "Al", "Al", "As", "As", "As", "As", "As", "Al", "Al", "Al", "Al", "Al", "As", "As", "As", "As", "As", "Al", "Al", "Al", "Al", "Al", "As", "As", "As", "As", "As", "Al", "Al", "Al", "Al", "Al", "As", "As", "As", "As", "As", "Al", "Al", "Al", "Al", "Al", "Al", "Os", "Os", "Os", "Os", "Os", "Os", "B", "B", "B", "B", "B", "B", "B", "B", "B", "B", "B", "B", "B", "B", "B", "B", "B", "B", "B", "B", "B", "B", "B", "B", "Os", "Os", "Os", "Os", "Os", "Os", "Os", "Os", "Os", "Os", "Os", "Os", "B", "B", "B", "B", "B", "B", "B", "B", "B", "B", "B", "B", "B", "B", "B", "B", "B", "B", "B", "B", "B", "B", "B", "B", "Os", "Os", "Os", "Os", "Os", "Os"], "cartesian_positions_angstrom": [[-7.224, 4.035, -16.707], [-3.21, 2.02, -16.696], [-1.865, 4.711, -16.671], [-4.539, 9.396, -16.688], [-0.528, 7.382, -16.682], [-5.884, 6.736, -16.664], [-5.355, 4.769, -15.835], [0.26, 1.959, -15.82], [-3.741, 3.98, -15.815], [-3.991, 7.469, -15.821], [-1.336, 2.77, -15.791], [1.609, 4.666, -15.794], [-2.403, 6.644, -15.79], [2.947, 7.317, -15.802], [-2.663, 10.13, -15.803], [-1.05, 9.329, -15.788], [-0.011, 5.449, -15.76], [1.325, 8.132, -15.779], [-6.439, 3.632, -14.72], [-1.334, 7.79, -14.707], [-5.097, 6.327, -14.716], [0.014, 0.394, -14.715], [-3.981, 2.443, -14.694], [-3.723, 9.023, -14.68], [-2.44, 1.641, -14.666], [1.347, 3.133, -14.69], [2.729, 5.787, -14.679], [-2.594, 5.072, -14.623], [0.239, 7.007, -14.647], [-1.119, 4.342, -14.596], [2.154, 7.71, -13.886], [-4.54, 4.437, -13.855], [-1.832, 9.765, -13.855], [-0.485, 2.384, -13.817], [0.829, 5.019, -13.818], [-3.249, 7.016, -13.828], [-2.804, 2.871, -12.908], [-4.78, 8.877, -12.754], [-7.102, 4.257, -12.75], [-0.789, 7.322, -12.732], [-5.93, 6.574, -12.674], [-3.751, 5.67, -11.759], [-0.177, 2.865, -11.382], [-0.141, 9.395, -11.456], [-4.036, 10.567, -11.215], [0.01, 5.492, -11.284], [-5.939, 6.188, -10.13], [-2.002, 10.039, -9.945], [-2.027, 5.896, -9.921], [-2.094, 1.937, -9.938], [1.961, 6.109, -9.863], [-5.988, 4.125, -8.638], [-2.062, 7.98, -8.566], [-5.985, 8.054, -8.52], [-2.079, 3.941, -8.471], [1.96, 8.057, -8.421], [-7.981, 4.032, -7.133], [-0.001, 3.998, -7.118], [-4.076, 4.043, -7.08], [-0.073, 8.032, -7.074], [-4.017, 8.021, -7.074], [-0.028, 10.049, -5.677], [-4.017, 6.029, -5.656], [-4.0, 10.052, -5.694], [0.008, 2.004, -5.686], [-0.008, 6.007, -5.687], [2.007, 6.021, -4.257], [-2.007, 2.007, -4.257], [-2.007, 6.021, -4.257], [-2.007, 10.034, -4.257], [-6.021, 6.021, -4.257], [2.007, 8.028, -2.838], [-2.007, 4.014, -2.838], [-2.007, 8.028, -2.838], [-6.021, 4.014, -2.838], [2.007, 4.014, -2.838], [-4.014, 8.028, -1.419], [4.014, 8.028, -1.419], [0.0, 4.014, -1.419], [0.0, 8.028, -1.419], [-4.014, 4.014, -1.419], [-4.014, 10.034, 0.0], [0.0, 2.007, 0.0], [0.0, 6.021, 0.0], [-4.014, 2.007, 0.0], [-4.014, 6.021, 0.0], [-2.007, 6.021, 1.419], [-2.007, 10.034, 1.419], [-6.021, 6.021, 1.419], [2.007, 6.021, 1.419], [-2.007, 2.007, 1.419], [-2.007, 8.028, 2.838], [-6.021, 4.014, 2.838], [2.007, 4.014, 2.838], [2.007, 8.028, 2.838], [-2.007, 4.014, 2.838], [0.0, 4.014, 4.257], [0.0, 8.028, 4.257], [-4.014, 4.014, 4.257], [-4.014, 8.028, 4.257], [0.0, 0.0, 4.257], [0.097, 6.007, 5.718], [-4.03, 2.028, 5.621], [-4.064, 5.988, 5.683], [-4.05, 10.075, 5.636], [0.005, 2.027, 5.76], [-2.034, 10.206, 6.967], [-1.993, 5.938, 7.005], [-2.104, 2.065, 7.102], [2.128, 6.02, 7.246], [-6.004, 6.016, 7.283], [-2.092, 8.102, 8.12], [-2.259, 4.047, 8.548], [2.13, 8.166, 8.596], [-5.599, 8.049, 8.655], [-6.228, 3.881, 8.821], [-0.072, 7.292, 9.186], [0.499, 4.077, 10.073], [-0.438, 1.401, 10.185], [-1.353, 9.656, 10.162], [-4.072, 4.232, 10.187], [-2.682, 7.052, 10.29], [0.739, 8.738, 11.181], [-1.876, 3.396, 11.167], [-4.737, 8.08, 11.176], [-3.316, 10.818, 11.204], [-6.052, 5.393, 11.221], [-0.605, 6.074, 11.253], [-2.759, 8.808, 11.871], [-3.876, 2.697, 11.883], [-4.083, 6.106, 11.877], [-2.556, 5.37, 11.941], [-5.408, 3.452, 11.96], [-1.225, 8.056, 11.944], [2.811, 6.047, 11.977], [1.315, 6.788, 12.005], [1.45, 3.359, 12.047], [-1.426, 1.452, 12.1], [0.103, 0.661, 12.104], [-0.05, 4.159, 12.13], [-2.527, 10.368, 13.121], [-0.091, 9.154, 13.124], [-2.767, 3.82, 13.118], [-3.864, 7.699, 13.118], [-5.182, 5.022, 13.143], [-4.142, 11.166, 13.146], [1.525, 8.34, 13.158], [-5.463, 8.513, 13.136], [-6.797, 5.826, 13.165], [-1.169, 3.01, 13.178], [-1.442, 6.495, 13.18], [0.197, 5.697, 13.192], [-4.632, 3.066, 13.986], [-3.324, 5.758, 14.004], [-1.988, 8.451, 13.99], [2.054, 6.432, 14.081], [-0.636, 1.083, 14.098], [0.709, 3.729, 14.09], [0.717, 8.765, 15.241], [-3.31, 10.781, 15.234], [-0.626, 6.089, 15.254], [-4.65, 8.092, 15.233], [-1.969, 3.404, 15.244], [-5.998, 5.422, 15.242], [-3.845, 2.676, 16.106], [0.17, 0.669, 16.153], [-1.172, 8.039, 16.098], [2.853, 6.024, 16.134], [-2.507, 5.355, 16.103], [1.51, 3.344, 16.145], [-5.442, 3.476, 16.097], [-1.443, 1.477, 16.154], [-2.766, 8.838, 16.096], [1.237, 6.83, 16.137], [-4.108, 6.152, 16.105], [-0.103, 4.157, 16.145], [-0.098, 9.171, 17.216], [-4.104, 11.174, 17.222], [-1.441, 6.505, 17.213], [-5.448, 8.501, 17.21], [-2.78, 3.818, 17.216], [-6.79, 5.822, 17.229], [-2.502, 10.378, 17.206], [1.501, 8.367, 17.234], [-3.832, 7.693, 17.198], [0.171, 5.695, 17.227], [-5.174, 5.015, 17.204], [-1.172, 3.015, 17.231], [-4.651, 3.078, 18.084], [-0.639, 1.064, 18.113], [-1.973, 8.449, 18.082], [2.048, 6.429, 18.102], [-3.303, 5.763, 18.09], [0.711, 3.76, 18.106]]}}], "notes_on_the_results": {"notes": ["the chemical potentials given are in the middle of the range that the two crystals allow; the search could add or remove atoms at those, as if from a reservoir, and the interface energy includes what that gained; had the two crystals been their only source, with pure elements left over, the same cells would give about 2.2 J/m², or less if those elements reacted in turn"]}, "run_times": ["structure search with the learned potential PET-MAD, 6 runs (111 to 258 atoms): 714 to 1,512 s each on 16 vCPUs (AMD EPYC).", "r²SCAN relaxation in our DFT code, 4 runs (194 to 258 atoms): 188 to 1,886 s each on 16 vCPUs (AMD EPYC, Intel Xeon).", "r²SCAN single point in our DFT code (258 atoms): 453 s on 60 vCPUs (AMD EPYC).", "r²SCAN single point in our DFT code, 3 runs (194 to 240 atoms): 196 to 317 s each on 16 vCPUs (AMD EPYC, Intel Xeon)."]}